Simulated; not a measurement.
{"formula": "Ta3Al2Si4", "space_group": "C2", "property": "plasma frequency and Fermi velocity", "method": {"name": "r²SCAN", "program": "The DFT code and BoltzTraP2 26.3.1", "known_error": "In our tests on 28 metals, its plasma frequencies missed the measured ones by 13% in the median and were mostly too high, most of all in the magnets Fe and FeSn, at 1.7 and 2.6 times the measured."}, "notes": ["BoltzTraP2 interpolated the bands from 438 irreducible k-points. The sums over the Fermi surface are at 300 K, without spin–orbit coupling. The plasma frequency is Drude's, unscreened. All electrons are taken to have one mean free path λ, which isn't calculated. Correlations that make electrons heavier are left out."], "values": {"plasma_frequency_eV": 3.78, "rms_fermi_velocity_1e5_m_per_s": 7.31, "resistivity_times_mean_free_path_1e-16_ohm_m2": 26.6, "lowest_plasma_frequency_eV": 3.45, "highest_plasma_frequency_eV": 4.01, "resistivity_times_mean_free_path_along_best_axis_1e-16_ohm_m2": 24.1, "resistivity_times_mean_free_path_along_worst_axis_1e-16_ohm_m2": 33.8}, "structure": {"cell": {"a": 4.826, "b": 8.382, "c": 6.693, "beta": 90.16}, "sites": [["Ta", "2a", 0, 0, 0], ["Ta", "4c", 0.2318, 0.2259, 0.6746], ["Al", "4c", 0.2457, 0.8982, 0.6622], ["Si", "2a", 0, 0.3357, 0], ["Si", "2a", 0, 0.6517, 0], ["Si", "4c", 0.2328, 0.5632, 0.6663]], "relaxed_in": "r²SCAN", "starting_structure": "a calculated one, made by putting other elements into a structure from the Materials Project or the Crystallography Open Database and relaxing it with the learned potential PET-OMat"}, "ground_state": {"method": "r²SCAN", "program": "dft", "energy_above_hull_meV_per_atom": 42, "magnetic_order": "none"}, "notes_on_the_results": {"notes": ["The plasma frequency is 4.01 eV along b, 3.85 at 7° from the normal to the bc plane and 3.45 at 7° from c, with a root mean square of 3.78. On their own k-mesh, these sums have 0.15 states per eV and atom at the Fermi level.", "The resistivity times λ is 33.8 × 10⁻¹⁶ Ω m² at 7° from c and 24.1 across that direction, with a harmonic mean of 26.6."]}, "run_times": {"this_property": ["r²SCAN single point with band energies, 3 runs (9 atoms, 320 k-points): from 10 s (bands at 438 k-points) to 11 s (bands at 320 k-points) on 16 vCPUs (AMD EPYC), summing to 32 s.", "BoltzTraP2, band interpolation and Boltzmann transport, 2 runs (9 atoms, 4 bands): 8 s (171 irreducible k-points) and 8 s (438 irreducible k-points) on 4 vCPUs (Intel Xeon).", "Together these used 9.6 vCPU-minutes."]}}